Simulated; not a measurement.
{"formula": "V5Ru6Rh", "space_group": "Immm", "property": "relaxed structure and formation energy", "method": {"name": "r²SCAN", "program": "dft", "known_error": "On alloys and other crystals with few anions or none in our tests, it missed measured formation enthalpies by 0.05 eV per atom and volumes by 1.5% on average. Its competing phases and elements may have used any of our builds. Put on one zero, their energies agreed within 0.13 meV per atom in nine of ten, but about one magnetic run in fifty ended in another state."}, "notes": ["A learned potential took the relaxation's first steps, and DFT finished it. No distortion of lower symmetry was looked for, except any that an order of spins or orbitals brings, so the crystal may be unstable against one.", "The hull is built from a list of measured and predicted phases of these elements, in the same method. Most of those were relaxed by a learned potential and then loosely by DFT, which in a few left the potential's cell as it was.", "In our tests the cohesive energies of 22 transition metals missed by 0.4 eV per atom on average, and a compound carries its elements' errors in proportion.", "The states at the Fermi level are averaged over about 0.1 eV.", "A label such as V1 counts that element's sites, in the structure's order.", "The formation energy is relative to bcc V, hcp Ru and fcc Rh.", "Our list of phases has no other structure of this formula, so none was compared."], "values": {"formation_energy_eV_per_atom": -0.273, "energy_above_hull_meV_per_atom": 49, "cohesive_energy_eV_per_atom": 5.82, "band_gap_eV": 0.0, "states_at_fermi_level_per_eV_per_atom": 0.81, "unenhanced_sommerfeld_coefficient_mJ_per_K2_per_mol_of_atoms": 1.9, "density_g_per_cm3": 9.9, "volume_Å3_per_atom": 13.47, "magnetic_order": "none", "dimensions_of_bonding": 3, "is_polar": false, "nearest_neighbours_Å": {"V–Ru": 2.48, "V–Rh": 2.67}, "neighbours": {"V1": "8 Ru (4 at 2.48 and 4 at 2.54 Å) and 4 V at 3.03 Å", "V2": "8 Ru (2 at 2.53, 4 at 2.72 and 2 at 2.73 Å), 2 Rh at 2.67 Å and 4 V (2 at 2.92 and 2 at 3.32 Å)", "V3": "8 Ru (2 at 2.51, 4 at 2.53 and 2 at 2.66 Å) and 6 V (2 at 2.92, 2 at 3.03 and 2 at 3.32 Å)", "Ru1": "6 V (2 at 2.48, 2 at 2.53 and 2 at 2.66 Å), 2 Rh at 2.75 Å and 5 Ru (1 at 2.84 and 4 at 2.89 Å)", "Ru2": "7 V at 2.51 to 2.73 Å, 1 Rh at 2.72 Å and 5 Ru (2 at 2.84, 2 at 2.89 and 1 at 2.99 Å)", "Rh": "4 V at 2.67 Å and 8 Ru (4 at 2.72 and 4 at 2.75 Å) [cuboctahedron]"}, "lowest_mixture_of_other_formulas": [{"formula": "V3Ru5", "space_group": "Pbam", "share_of_atoms": 0.667, "formation_energy_eV_per_atom": -0.29, "structure_is_by_analogy": true}, {"formula": "V5Ru3", "space_group": "Cmmm", "share_of_atoms": 0.222, "formation_energy_eV_per_atom": -0.367, "structure_is_from": "Alexandria"}, {"formula": "VRh3", "space_group": "P6_3/mmc", "share_of_atoms": 0.111, "formation_energy_eV_per_atom": -0.424, "structure_is_from": "the Materials Project"}], "energy_above_that_mixture_meV_per_atom": 49}, "structure": {"cell": {"a": 4.063, "b": 6.551, "c": 12.147}, "sites": [["V", "2a", 0, 0, 0], ["V", "4i", 0, 0, 0.358], ["V", "4j", 0.5, 0, 0.1847], ["Ru", "4h", 0, 0.2831, 0.5], ["Ru", "8l", 0, 0.228, 0.1694], ["Rh", "2d", 0.5, 0, 0.5]], "relaxed_in": "r²SCAN", "before_relaxation": {"source": "a calculated one from the Alexandria database", "space_group": "Immm", "cell": {"a": 4.078, "b": 6.654, "c": 12.202}, "sites": [["V", "2a", 0, 0, 0], ["V", "4i", 0, 0, 0.3578], ["V", "4j", 0.5, 0, 0.1858], ["Ru", "4h", 0, 0.2831, 0.5], ["Ru", "8l", 0, 0.2285, 0.1691], ["Rh", "2d", 0.5, 0, 0.5]]}}, "notes_on_the_results": {"notes": ["The VRh₃ in the mixture lies 9 meV per atom below a measured form, which is in space group Pm-3m (COD 1523066).", "No lower state came from starting with parallel or opposed spins."]}, "run_times": {"relaxation_and_ground_state": ["The learned potential PET-OMat, first guess at the structure, which DFT may not use (12 atoms): 13 s on 4 vCPUs (AMD EPYC).", "r²SCAN single point, 3 runs (12 atoms): from 14 s (300 k-points, light settings) to 34 s (540 k-points) on 4 vCPUs (AMD EPYC), summing to 64 s.", "r²SCAN single point, 9 runs (spin-polarised, light settings): from 8 s (12 atoms, 300 k-points) to 21 s (24 atoms, 150 k-points) on 16 vCPUs, summing to 1.8 min.", "r²SCAN relaxation, 2 runs (12 atoms): 11 s (243 k-points, 6 steps) and 16 s (540 k-points, 4 steps) on 16 vCPUs (AMD EPYC).", "r²SCAN single point with band energies (12 atoms, 300 k-points, bands at 233 k-points): 14 s on 16 vCPUs (AMD EPYC).", "Together these used 45 vCPU-minutes."]}}